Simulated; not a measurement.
{"formula": "Ba(AsF6)F", "space_group": "P-1", "property": "point defect", "of": {"defect": "F vacancy", "site": ["F", "2i", 0.2851, 0.5809, 0.5994]}, "method": {"name": "DD-RSH-CAM supercell at one k-point, with the atoms held where r²SCAN left them after a search in PBEsol, and corrected for its size", "program": "VASP 6.6.1, with our DFT code for the band gap and the permittivities, and pydefect 0.10.1 for the correction", "known_error": "Seven anion vacancies' levels were 0.2 eV from measured ones on average."}, "notes": ["In our tests on seven alkali halides, DD-RSH-CAM's gap was within 0.45 eV of the measured one in five, and 0.8 and 1.3 eV too wide in the two fluorides. So this gap may be too wide, and levels may lie nearer one edge or both than is given.", "The remaining notes are on the crystal's structure and ground state.", "The gap of a halide in r²SCAN is typically 25 to 35% too narrow, by our tests."], "caution": "Some of these results are doubtful; see the notes after them.", "structure": {"cell": {"a": 4.75, "b": 7.469, "c": 7.633, "alpha": 106.83, "beta": 102.17, "gamma": 90.23}, "sites": [["Ba", "2i", 0.1691, 0.3368, 0.2783], ["As", "2i", 0.3543, 0.1872, 0.7902], ["F", "2i", 0.0882, 0.0642, 0.846], ["F", "2i", 0.1305, 0.1816, 0.5783], ["F", "2i", 0.212, 0.3956, 0.9007], ["F", "2i", 0.2851, 0.5809, 0.5994], ["F", "2i", 0.3776, 0.6884, 0.2565], ["F", "2i", 0.4258, 0.7995, 0.9905], ["F", "2i", 0.4899, 0.977, 0.6895]], "relaxed_in": "r²SCAN", "starting_structure": "a guess, made by putting other elements into another crystal's structure, and relaxing or resizing it with learned potentials"}, "values": {"host_band_gap_eV": 10.49, "stable_charges": null, "transition_levels": [{"charges": "+1/-1", "above_valence_band_eV": null, "below_conduction_band_eV": null}]}, "ground_state": {"method": "r²SCAN", "program": "our DFT code", "energy_above_hull_meV_per_atom": 0, "magnetic_order": "none"}, "notes_on_the_results": {"notes": ["Charges from +1 to −1 were calculated, in a supercell of 90 atoms whose images lie 10.9 Å apart. There, at one mean-value k-point, away from Γ, VASP relaxed nine defect structures with PBEsol, and then, with r²SCAN, the best at each charge that the defect held. A relaxation stops, often at its first step in the second functional, once it is predicted to gain under 4 meV more in the first or 8 meV in the second, and that gain is counted. One that runs out of steps may have up to 50 meV left. The size correction (after Kumagai and Oba) uses a static permittivity of 6.8 to 8.1 by axis. Of three sites it is on the one that is lowest at a charge of +1, by 1.73 and 1.74 eV in PBEsol. Its other charges were started only there, and on another site its levels may differ. Of the seven sites that F has, only three were calculated.", "VASP then ran DD-RSH-CAM on three of the defect's structures and on the perfect cell, with the atoms held. Those are the states that were stable in r²SCAN or might become so, and the hybrid hasn't tested any other charge. The valence-band top is the perfect cell's highest level, moved by r²SCAN's step from its k-point to the true top, and the gap of 10.5 eV is DD-RSH-CAM's by our DFT code. DD-RSH-CAM's share of exact exchange falls from 100% at short range to 46% at long range, which is the inverse of the crystal's electronic permittivity, and is half way between at 0.3 Å.", "The study in r²SCAN has these doubts. At a charge of −1, but for the move of the conduction-band bottom to HSE06's, electrons are bound hardly more deeply than in the perfect crystal, if at all, and may lie on the host. So that charge isn't counted. Whether a charge more negative than +1 is stable isn't known, since that turns on an energy that this method can't give. The hybrid ran only on its structures, so a level beside a charge of −1 isn't settled here either.", "As the Fermi level rises through the gap, the defect's charge seems to go from +1 to −1. (+1/−1) isn't settled, and came out 6.84 eV above the valence-band top and 3.65 eV below the conduction-band bottom. It takes more than one electron at once (negative U), and there the charge 0 lies 0.79 eV higher.", "Counting from the valence-band top, the study from r²SCAN's energies, in HSE06's gap of 6.4 eV, has (+1/−1) at 3.76 eV. That puts (+1/−1) 2.62 eV below HSE06's conduction-band bottom. Not all of that study's levels are settled.", "At a charge of +1, its 3 nearest Ba (at first 2.54 to 2.57 Å away) move about 0.2 Å outwards, and its 9 nearest F (at first 2.86 to 3.08 Å away) move by 0.1 to 0.3 Å inwards. At a charge of −1, one F atom nearby moves 2.9 Å, into the empty site (so that the vacancy is then on that atom's site), and then has 3 Ba at 2.55 to 2.63 Å and 7 F at 2.81 to 3.08 Å.", "At a charge of −1, DD-RSH-CAM leaves a force of 2.3 eV/Å, net of any in the perfect cell, on an atom, so that state might gain up to some tenths of an eV by relaxing.", "At a charge of −1 the vacancy has moved from the site that is named to a neighbouring one, which may be of another kind. Only the nearest neighbours are listed, so longer bonds may be left out."]}, "run_times": {"this_property": ["Our DFT code, r²SCAN DFPT permittivity and Born charges with their ground state (18 atoms, 45 k-points, further k-points of its own for the field's response): 26 s on 16 vCPUs (AMD EPYC).", "Our DFT code, RPA@r²SCAN dielectric matrix at one q-point with its ground state (18 atoms, 2 k-points, 1,054 empty bands, 150 eV screening cutoff): 18 s on 16 vCPUs (Intel Xeon).", "Our DFT code, DD-RSH-CAM single point (18 atoms, 24 k-points): 44 s on 16 vCPUs (AMD EPYC).", "Our DFT code, DD-RSH-CAM's screened stand-in single point with band energies (18 atoms, 24 k-points, bands at 3 k-points): 2.1 min on 16 vCPUs (Intel Xeon).", "Our DFT code, r²SCAN single point (18 atoms, 45 k-points): 18 s on 4 vCPUs (AMD EPYC).", "Our DFT code, HSE06 single point with band energies (18 atoms, 24 k-points, bands at 3 k-points): 83 s on 16 vCPUs (AMD EPYC).", "Our DFT code, r²SCAN single point with band energies (18 atoms, 72 k-points, bands at 4 k-points): 8 s on 16 vCPUs (AMD EPYC).", "Our DFT code, r²SCAN DFPT Γ-point phonons, permittivity and Born charges with their ground state (18 atoms, 45 k-points, further k-points of its own for the field's response): 59 s on 16 vCPUs (AMD EPYC).", "pydefect, finite-size charge corrections, 10 runs: 2 to 5 s each on 4 vCPUs, summing to 27 s.", "Its runs, timed or not, include those on the perfect crystal, and the semilocal search for the defect's structures."]}}